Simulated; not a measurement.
{"formula": "Lu2O3", "space_group": "Ia-3", "property": "the elastic constants, and the bulk, shear and Young's moduli", "method": {"name": "small strains, starting from the crystal as relaxed in RPBE", "program": "our DFT code", "run_in": "RPBE", "as_run": ["Our DFT code strained the relaxed crystal, in RPBE."], "in_general": "The cell is strained slightly along each independent direction, its atoms are relaxed, and the elastic constants are read from the stresses, in the ground state's own method and magnetic order. The moduli are Hill's means for a dense polycrystal at 0 K. They say how a perfect crystal gives at first, and nothing of when it yields or breaks. Our DFT code, VASP or ABINIT gives the forces and stresses, and our own scripts fit the constants to them. Outside our DFT code they also relax the atoms, and they correct VASP's stress for its cutoff."}, "notes": ["Our DFT code strained the relaxed crystal, in RPBE."], "structure": {"cell": {"a": 10.54}, "sites": [["Lu", "8a", 0, 0, 0], ["Lu", "24d", 0.2832, 0, 0.25], ["O", "48e", 0.0974, 0.1416, 0.63]], "relaxed_in": "RPBE", "starting_structure": "a published one from the Crystallography Open Database, whose coordinates are uncertain"}, "values": {"bulk_modulus_in_GPa": 137, "shear_modulus_in_GPa": 67, "Young's_modulus_in_GPa": 173}, "notes_on_the_results": {"notes": ["Elastic constants in GPa (atoms relaxed under strains of about 1%): C₁₁ = 216, C₁₂ = 97.8, C₄₄ = 72.9.", "A polycrystal, by Hill's mean: bulk modulus 137 GPa, shear modulus 66.9 GPa, Young's modulus 173 GPa, Poisson's ratio 0.29."]}, "run_times": {"this_calculation": ["Our DFT code, RPBE relaxation in a fixed cell for the elastic constants, 3 runs (40 atoms, 32 k-points): from 17 s (3 steps) to 42 s (4 steps) on 16 vCPUs, summing to 88 s."]}}